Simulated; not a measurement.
{"formula": "HfTaN", "space_group": "P4/nmm", "property": "band gap", "method": {"name": "HSE06, without phonons or spin–orbit coupling, but for the values that name the coupling", "program": "dft", "known_error": "In our tests HSE06 closed several narrow gaps, of up to 0.3 eV, and an optical one of 0.75 eV. A zero can also be false where the real crystal has a lower symmetry."}, "notes": ["The calculation keeps the crystal's symmetry, so it could miss a gap that needs orbitals or charges to order, or atoms to pair."], "structure": {"origin_choice": 2, "cell": {"a": 3.303, "c": 7.74}, "sites": [["Hf", "2c", 0.25, 0.25, 0.1488], ["Ta", "2c", 0.25, 0.25, 0.5876], ["N", "2c", 0.25, 0.25, 0.8664]], "relaxed_in": "r²SCAN", "starting_structure": "a calculated one, made by putting other elements into a structure from the Materials Project or the Crystallography Open Database and relaxing it with the learned potential PET-OMat"}, "values": {"band_gap_eV": 0.0, "band_gap_with_spin_orbit_eV": 0.0}, "ground_state": {"method": "r²SCAN", "program": "dft", "energy_above_hull_meV_per_atom": 48, "band_gap_eV": 0.0, "band_gap_with_spin_orbit_eV": 0.0, "magnetic_order": "none"}, "notes_on_the_results": {"notes": ["When HSE06 is made self-consistent with spin–orbit coupling, there is still no gap."]}, "run_times": {"this_property": ["HSE06 single point with band energies (6 atoms, 216 k-points, bands at 8 k-points): 4.3 min on 16 vCPUs (AMD EPYC).", "HSE06 single point (6 atoms, 216 k-points): 15 s on 16 vCPUs (AMD EPYC).", "r²SCAN+SOC single point with band energies (6 atoms, 294 k-points, with a search for the band edges over many further k-points): 11 s on 16 vCPUs (AMD EPYC).", "HSE06+SOC single point with band energies (6 atoms, 216 k-points, bands at 2 k-points): 3.9 min on 16 vCPUs (Intel Xeon).", "Together these used 2.3 vCPU-hours."]}}